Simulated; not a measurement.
{"formula": "La2SnO2S3", "space_group": "Pnma", "property": "Seebeck coefficient against doping and temperature", "of": {"carriers": "holes"}, "method": {"name": "Boltzmann equation at a constant relaxation time, on r²SCAN's bands with spin–orbit coupling", "program": "The DFT code and BoltzTraP2 26.3.1", "known_error": "In our only tests with gaps over 1 eV in r²SCAN, on three oxides and TiCoSb, whose gaps reach 2.2 eV, it fell short of all 14 measured coefficients, typically by a third. Our checks add no k-points between the lines that a note describes, so a value can occasionally be off by several times what they show, above all where many bands cross near an edge, as in a supercell."}, "notes": ["Each mass is that of one parabolic band with as many holes and the same conductivity or Seebeck coefficient.", "The values without an axis are for grains of all orientations side by side.", "While one sign of carrier conducts, the coefficient depends on how the relaxation time changes with energy, and not on its length. The second set of values has scattering in proportion to the density of states, which in doped crystals missed measurements by more, nearly always falling short, and sometimes had the wrong sign.", "Doping only moves the Fermi level in the static crystal's bands, which is crude at 10²¹ per cm³. Phonon drag and polarons are left out, and whether the crystal can be so doped or so heated isn't calculated.", "The remaining notes are on the crystal's structure and ground state.", "The gap in r²SCAN is typically 20 to 30% too narrow, by our tests."], "structure": {"cell": {"a": 5.895, "b": 19.171, "c": 5.882}, "sites": [["La", "8d", 0.2479, 0.063, 0.0019], ["Sn", "4c", 0.3462, 0.25, 0.4294], ["O", "8d", 0.0007, 0.0004, 0.7487], ["S", "4c", 0.2573, 0.25, 0.0186], ["S", "8d", 0.2437, 0.1339, 0.5128]], "relaxed_in": "r²SCAN", "starting_structure": "a calculated one from the Materials Project"}, "values": {"net_doping_per_cm3": [1e+18, 1e+19, 1e+20, 1e+21], "seebeck_coefficient_microvolt_per_K": {"300 K": [492, 300, 147, 86], "600 K": [653, 457, 274, 136], "900 K": [734, 537, 343, 169]}, "seebeck_coefficient_with_scattering_by_density_of_states_microvolt_per_K": {"300 K": [406, 212, 54, 36], "600 K": [531, 334, 151, 48], "900 K": [614, 417, 225, 77]}, "seebeck_coefficient_by_axis_microvolt_per_K": {"a": {"300 K": [504, 312, 161, 86], "600 K": [663, 466, 281, 132], "900 K": [736, 538, 343, 165]}, "b": {"300 K": [477, 283, 119, 104], "600 K": [646, 450, null, null], "900 K": [null, null, null, null]}, "c": {"300 K": [490, 298, 147, 80], "600 K": [648, 451, 268, 129], "900 K": [726, 528, 335, 160]}}, "conductivity_over_relaxation_time_1e18_per_ohm_m_s": {"300 K": [0.021, 0.21, 1.6, 10], "600 K": [0.014, 0.13, 1.3, 9.9], "900 K": [0.01, 0.1, 1.0, 8.5]}, "conductivity_over_relaxation_time_by_axis_1e18_per_ohm_m_s": {"a": {"300 K": [0.022, 0.21, 1.8, 13], "600 K": [0.015, 0.15, 1.5, 12], "900 K": [0.012, 0.12, 1.2, 10]}, "b": {"300 K": [0.013, 0.13, 0.89, 4.8], "600 K": [0.0072, 0.072, null, null], "900 K": [null, null, null, null]}, "c": {"300 K": [0.029, 0.28, 2.2, 13], "600 K": [0.018, 0.18, 1.7, 13], "900 K": [0.013, 0.13, 1.3, 11]}}, "fermi_level_below_the_valence_band_top_eV": {"300 K": [-0.08, -0.02, 0.06, 0.19], "600 K": [-0.25, -0.13, 0.0, 0.16], "900 K": [-0.45, -0.27, -0.09, 0.12]}, "conductivity_mass_in_electron_masses": {"300 K": [1.3, 1.4, 1.8, 2.7], "600 K": [2.1, 2.1, 2.2, 2.8], "900 K": [2.7, 2.7, 2.8, 3.3]}, "seebeck_mass_in_electron_masses": {"300 K": [0.99, 1.0, 1.3, 3.0], "600 K": [1.7, 1.7, 1.9, 2.7], "900 K": [2.2, 2.2, 2.2, 2.4]}, "highest_power_factor_over_relaxation_time_1e10_W_per_m_K2_s": {"300 K": 7.7, "600 K": 18, "900 K": 24}, "doping_at_that_power_factor_per_cm3": {"300 K": 1e+21, "600 K": 1e+21, "900 K": 1e+21}, "seebeck_coefficient_at_that_power_factor_microvolt_per_K": {"300 K": 86, "600 K": 136, "900 K": 169}, "with_a_coefficient_of_at_least_100_microvolt_per_K": {"highest_power_factor_over_relaxation_time_1e10_W_per_m_K2_s": {"300 K": 5.4}, "doping_at_that_power_factor_per_cm3": {"300 K": 5e+20}, "seebeck_coefficient_at_that_power_factor_microvolt_per_K": {"300 K": 100}}, "gap_of_these_bands_eV": 2.1}, "ground_state": {"method": "r²SCAN", "program": "dft", "energy_above_hull_meV_per_atom": 0, "magnetic_order": "none"}, "notes_on_the_results": {"notes": ["The bands have a gap of 2.10 eV, against a gap of 2.14 eV without spin–orbit coupling. r²SCAN puts empty f bands too low and filled ones too high, so these results would be unreliable if the narrow f bands of La lay near a band edge, which this calculation doesn't tell.", "The sums count the calculated bands' states within 1.2 eV of the band edges, with BoltzTraP2's limit on the Fermi function's argument (fd._FD_XMAX) set to 60. For the second set, our script finds the mean squared velocity at each energy in bins of 0.005 meV, on up to eight randomly shifted k-meshes.", "BoltzTraP2 interpolated the bands from 261 k-points that symmetry leaves distinct, and misses further points near the edges by about 2 meV. The crystal's lattice planes lie up to 19.2 Å apart, so each k-point near a band edge was put on a line of 16 across the zone, at right angles to those planes. As a check, the sums were repeated with lines of half as many, and with a Fourier series that is smoother from one line to the next, each time with other random shifts. That changes the given tables of Seebeck coefficients and conductivities by 5% or less, with a coefficient's size taken as at least 86 μV/K and at most 500. Any that it changes by over 5%, or doesn't give, is null, as is an axis's coefficient wherever its conductivity is. So is any mass or power factor that rests on one, or itself changes by over 10%, or whose best doping isn't settled.", "The highest power factor is sought among the dopings of 10¹⁷ to 10²¹ per cm³ that give the coefficient the carriers' own sign, and leave the Fermi level within 0.5 eV of the gap. At 300, 600 and 900 K it is still rising at one of those limits. At 300 K its coefficient is under 100 μV/K in size, so the carriers' own conduction of heat would leave a poor thermoelectric."]}, "run_times": {"this_property": ["r²SCAN+SOC single point with band energies, 3 runs (32 atoms, 16 k-points): from 39 s (bands at 8 k-points) to 70 s (bands at 24 k-points) on 16 vCPUs (AMD EPYC), summing to 3.0 min.", "r²SCAN+SOC single point with band energies, 2 runs (32 atoms, 16 k-points, bands at 109 k-points): 4.9 to 5.2 min each on 16 vCPUs (Intel Xeon).", "BoltzTraP2, band interpolation and Boltzmann transport, 3 runs (32 atoms, 22 bands): from 11 s (144 irreducible k-points) to 36 s (261 irreducible k-points) on 4 vCPUs (AMD EPYC), summing to 71 s.", "Together these used 3.5 vCPU-hours."]}}